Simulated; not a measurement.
{"formula": "ErAu", "space_group": "Pm-3m", "property": "relaxed structure and ground state", "method": {"name": "PBE", "program": "VASP 6.6.1", "in_general": "The crystal is relaxed with density functional theory in VASP, a plane-wave PAW code, using PBE, a GGA functional, with spin. DFT starts from a learned potential's guess (PET-MAD or PET-OMat) where that lies near the starting structure, and from the starting structure too where the guess goes far. A few collinear magnetic orders are tried wherever a moment survives, and the relaxation keeps the starting symmetry unless such an order lowers it. All this is at 0 K, for perfectly ordered crystals, without zero-point energy, spin–orbit coupling, a Hubbard U or long-range dispersion forces. VASP gives the energies, forces and stresses, and our own optimiser moves the atoms and the cell, with the stress corrected for the finite cutoff.", "caveats": ["Holding 4f in the core can leave false steps in formation energy against La and Lu, which keep it in the valence. We haven't measured them in PBE. A frozen 4f shell overstates the lanthanides' contraction. In our r²SCAN tests against measured cells, insulators' volumes were typically 2% too large with Pr or Nd and 1 to 2% too small with Dy to Tm, against 0.5% too large with Y, La or Lu.", "Our PAW files hold the 4f electrons of Er in the core, as those of a trivalent ion, so its 4f moments and levels are left out unless a method treats that shell by name."]}, "notes": ["Er is calculated as trivalent, with its 4f electrons held in the core, so their moment and levels are left out.", "Holding 4f in the core can leave false steps in formation energy against La and Lu, which keep it in the valence. We haven't measured them in PBE. A frozen 4f shell overstates the lanthanides' contraction. In our r²SCAN tests against measured cells, insulators' volumes were typically 2% too large with Pr or Nd and 1 to 2% too small with Dy to Tm, against 0.5% too large with Y, La or Lu."], "values": {"volume_Å3_per_atom": 22.7, "density_g_per_cm3": 13.32, "formation_energy_eV_per_atom": -0.891, "band_gap_eV": 0.0, "magnetic_order_without_4f_moments": "none"}, "structure": {"cell": {"a": 3.567}, "sites": [["Er", "1a", 0, 0, 0], ["Au", "1b", 0.5, 0.5, 0.5]], "relaxed_in": "PBE", "starting_structure": "a measured one from the Crystallography Open Database", "before_relaxation": {"space_group": "Pm-3m", "cell": {"a": 3.535}, "sites": [["Er", "1a", 0, 0, 0], ["Au", "1b", 0.5, 0.5, 0.5]]}}, "measured": ["Measured at an unlisted temperature: a = 3.535 Å (McMasters et al., Journal of the Less Common Metals, 1971; COD 1510124). The relaxed volume is 2.7% larger."], "notes_on_the_results": {"notes": ["Relaxed ErAu: space group Pm-3m, 2 atoms in the primitive cell, 22.70 Å³ per atom, 13.32 g/cm³", "Neighbours: Er has 8 Au at 3.09 Å and 6 Er at 3.57 Å. Au has 8 Er at 3.09 Å and 6 Au at 3.57 Å.", "Formation energy: −0.891 eV per atom, from hcp Er (space group P6_3/mmc) and fcc Au (space group Fm-3m).", "Magnetism: no moments. No lower state came from starting with parallel or opposed spins. Er's 4f moment is left out, since its 4f electrons are held in the core.", "Band gap (PBE): none, so it is a metal. The density of states at the Fermi level, averaged over about 0.1 eV, is 0.48 per eV per atom."]}, "run_times": {"this_calculation": ["VASP, PBE single point, 6 runs (light settings): from 8 s (2 atoms, 5×5×5 k-mesh, spin-polarised) to 43 s (4 atoms, 432 k-points, spin-polarised) on 16 vCPUs, summing to 2.3 min.", "The learned potential PET-OMat, finite-difference Hessian to precondition DFT's relaxation, 2 runs (2 atoms): 11 s each on 4 vCPUs (Intel Xeon).", "VASP, PBE relaxation, 2 runs (2 atoms, 2 steps): 17 s (11×11×11 k-mesh) and 17 s (2,916 k-points) on 16 vCPUs.", "VASP, PBE single point with band energies (2 atoms, 11×11×11 k-mesh, bands at 118 k-points): 12 s on 16 vCPUs (Intel Xeon).", "Together these used 51 vCPU-minutes."]}}